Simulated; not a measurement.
{"formula": "CdSiN2", "space_group": "I-42d", "property": "lattice thermal conductivity", "of": {"temperature_K": 600}, "method": {"name": "the phonons' Boltzmann equation with three-phonon, four-phonon and isotope scattering, and wave-like tunnelling between branches, on forces from r²SCAN", "program": "The DFT code, phono3py 4.13 and FourPhonon 1.3, with our own scripts for the force constants", "known_error": "In our test of r²SCAN near 300 K on 44 crystals that are bonded in three dimensions, it lay typically 13% above single crystals' measured values and 50% above polycrystals', and one in ten was off by a factor of 2."}, "notes": ["The crystal is taken as perfectly ordered, and any mixing of its elements on one kind of site, as in a solid solution, would usually lower the conductivity, and greatly if their masses differ widely.", "The conductivity is a mean over directions, for the perfect lattice as it is at 0 K, whether or not that survives to this temperature.", "The force constants were fitted to the forces in 140 randomly displaced supercells, with Born charges found by perturbation theory with r²SCAN.", "The strongest bonds set the cubic forces' share, which says little of a loosely held atom.", "The carriers' medians are weighted by the heat that each mode carries, and that of the free path needn't be the product of the other two. These medians follow whichever modes still carry the heat, so more scattering can raise them.", "Branches are counted from the lowest at each wavevector.", "The phonons' mesh has 1,694 wavevectors, and a listed mode's share of the heat is that of all its equivalent wavevectors together. The modes nearest Γ also stand for the longer waves that the mesh misses, so their shares, and those of the lowest frequencies, depend on the mesh.", "Tunnelling between branches is in the conductivity, and is left out of the shares of the heat and of the medians.", "The grains' walls are taken to scatter every phonon. The values by axis within one grain have the bulk crystal's tunnelling.", "Wavevectors q are in the reciprocal axes of the conventional cell.", "The remaining notes are on the crystal's structure and ground state.", "The gap in r²SCAN is typically 20 to 30% too narrow, by our tests."], "values": {"conductivity_W_per_m_K": 11, "conductivity_by_axis_W_per_m_K": {"a": 11, "b": 11, "c": 10}, "isotopically_pure_conductivity_W_per_m_K": 11, "conductivity_in_100_nm_grains_W_per_m_K": 5.5, "conductivity_by_axis_within_one_100_nm_grain_W_per_m_K": {"a": 5.6, "b": 5.6, "c": 5.4}, "frequency_below_which_heat_is_carried_in_100_nm_grains_cm-1": {"50%": 86, "90%": 444}, "percent_of_heat_by_the_lowest_three_branches_in_100_nm_grains": 64, "lattice_thermal_diffusivity_mm2_per_s": 3.5, "isochoric_heat_capacity_MJ_per_m3_K": 3.09, "heat_carriers": {"median_free_path_nm": 98, "median_speed_km_per_s": 3.8, "median_lifetime_ps": 24, "percent_of_heat_capacity_that_carries_half_the_heat": 0.31}, "frequency_below_which_heat_is_carried_cm-1": {"50%": 62, "90%": 319}, "percent_of_heat_by_frequency_cm-1": {"0 to 50": 39, "50 to 100": 41, "100 to 150": 6, "150 to 200": 0, "200 to 250": 1, "250 to 300": 3, "300 to 350": 3, "350 to 400": 2, "400 to 450": 2, "over 450": 5}, "percent_of_heat_by_branch": {"1": 33, "2": 20, "3": 29, "4": 1, "5": 1, "6": 1, "7 to 24": 15}, "modes_that_carry_the_most_heat": [{"branch": 3, "at": "q = (1/11, 0, 0)", "equivalent_wavevectors": 4, "frequency_cm-1": 46, "speed_km_per_s": 7.0, "lifetime_ps": 68, "percent_of_heat": 6.3}, {"branch": 1, "at": "q = (1/11, 0, 0)", "equivalent_wavevectors": 4, "frequency_cm-1": 23, "speed_km_per_s": 3.8, "lifetime_ps": 200, "percent_of_heat": 5.3}, {"branch": 3, "at": "q = (1/11, 0, 1/7)", "equivalent_wavevectors": 8, "frequency_cm-1": 64, "speed_km_per_s": 6.7, "lifetime_ps": 34, "percent_of_heat": 4.7}, {"branch": 3, "at": "q = (0, 0, 1/7)", "equivalent_wavevectors": 2, "frequency_cm-1": 36, "speed_km_per_s": 5.9, "lifetime_ps": 150, "percent_of_heat": 4.5}, {"branch": 1, "at": "q = (1/11, 0, 1/7)", "equivalent_wavevectors": 8, "frequency_cm-1": 26, "speed_km_per_s": 3.1, "lifetime_ps": 110, "percent_of_heat": 3.3}, {"branch": 2, "at": "q = (1/11, 0, 0)", "equivalent_wavevectors": 4, "frequency_cm-1": 30, "speed_km_per_s": 4.4, "lifetime_ps": 86, "percent_of_heat": 3.1}, {"branch": 3, "at": "q = (1/11, 1/11, 0)", "equivalent_wavevectors": 4, "frequency_cm-1": 62, "speed_km_per_s": 6.6, "lifetime_ps": 41, "percent_of_heat": 2.9}, {"branch": 1, "at": "q = (1/11, 1/11, 1/7)", "equivalent_wavevectors": 8, "frequency_cm-1": 35, "speed_km_per_s": 3.9, "lifetime_ps": 61, "percent_of_heat": 2.6}], "heat_capacity_weighted_anharmonic_linewidth_percent_of_frequency": 1.8, "cubic_forces_at_classical_thermal_displacements_percent_of_harmonic": 18, "four_phonon_percent_of_heat_carrying_phonons_scattering": 10, "tunnelling_percent_of_conductivity": 3}, "structure": {"cell": {"a": 4.801, "c": 8.165}, "sites": [["Cd", "4a", 0, 0, 0], ["Si", "4b", 0, 0, 0.5], ["N", "8d", 0.3429, 0.25, 0.125]], "relaxed_in": "r²SCAN", "starting_structure": "a calculated one from the Alexandria database"}, "ground_state": {"method": "r²SCAN", "program": "dft", "energy_above_hull_meV_per_atom": 23, "magnetic_order": "none"}, "notes_on_the_results": {"notes": ["The conductivity would be 11% higher without four-phonon scattering, and unchanged in the relaxation-time approximation.", "Our own correction for the longest sound waves, which phono3py's mesh samples poorly, gives 16% of the conductivity.", "Tunnelling isn't calculated again for the mean values without four-phonon scattering, with one isotope of each element and in grains, but is held at 0.34 W/(m K).", "By the fitted force constants, the lowest optical mode at Γ is 126 cm⁻¹, moving the atoms mostly along c, with 99% of its kinetic energy on Cd; and the lowest mode of the waves that double the cell, at q = (1/2, 1/2, 0), is 86 cm⁻¹, with 96% of its kinetic energy on Cd.", "A separate calculation of its harmonic spectrum, by frozen waves, found no imaginary mode at its own wavevectors.", "The remaining notes are on the crystal's structure and ground state.", "Another structure of this formula, one from the Materials Project in space group Pna2_1, lies 6 meV per atom below the crystal."]}, "run_times": {"this_property": ["Drawing of randomly displaced supercells: 1 s on 4 vCPUs (Intel Xeon).", "r²SCAN single point, 142 runs: from 6 s (24 atoms, 12 k-points) to 26 s (40 atoms, 12 k-points) on 4 vCPUs (AMD EPYC), summing to 35 min.", "r²SCAN single point, 2 runs (40 atoms, 16 k-points): 10 to 11 s each on 16 vCPUs (AMD EPYC).", "r²SCAN DFPT permittivity and Born charges with their ground state (8 atoms, 144 k-points, further k-points of its own for the field's response): 18 s on 4 vCPUs (AMD EPYC).", "phono3py and FourPhonon, phonon Boltzmann transport with three-phonon scattering and randomly sampled four-phonon processes, after a fit of force constants to given forces (8 atoms, 1,694 three-phonon q-points): 2.2 min on 16 vCPUs (Intel Xeon).", "Together these used 3.1 vCPU-hours."]}}